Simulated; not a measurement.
{"formula": "MgV2O4", "space_group": "I4_1/a", "property": "surface energy and band edges", "of": {"face": "(1 1 0)", "termination": "half a plane of Mg, with V2O4 at 1.06 Å beneath it as cut", "pattern": "2 of 2 that end so"}, "method": {"name": "r²SCAN+U (U = 1 eV on V) on a slab, with HSE06 for the band edges that are marked so", "program": "dft", "known_error": "Magnets with a gap are untested, and on ten faces of other crystals ionisation energies were on average 0.8 eV too low in r²SCAN and 0.4 eV off in HSE06, and up to 1.7 and 1.1 too low. No slab in those tests had a U."}, "notes": ["The slab was started in the crystal's magnetic order, and no other was tried at the face.", "The band edges are the crystal's own, and leave out the face's states in the gap.", "The moments are sizes, for each element's outermost atoms, however deep those lie. Each is within a sphere whose radius is about 0.4 of its atom's shortest bond, so a change in that bond at the face changes the value by that alone.", "The cut leaves half of one plane on each side, and a face that ends in a whole plane can have very different values.", "The cut breaks 11.3 V–O (2.00 to 2.07 Å) and 5.7 Mg–O (1.97 Å) bonds per nm², for the two new faces together.", "The slab is bare and stoichiometric. A learned potential (PET-OMat) chose its cut and starting positions, from which r²SCAN+U relaxed it, with its middle held. A reconstruction may have been missed.", "The remaining notes are on the crystal's structure and ground state.", "In our tests on oxides, the gap in r²SCAN with a U missed measured ones by 0.5 eV on average, and was about as often too wide as too narrow.", "r²SCAN+U can choose the wrong magnetic order, or give one to a crystal that really has none.", "With a U, an order of the d orbitals can distort a crystal far more than it really does."], "caution": "Some of these results are doubtful; see the notes after them.", "values": {"surface_energy_J_per_m2": 1.52, "ionisation_energy_eV": 4.22, "electron_affinity_eV": 2.8, "ionisation_energy_hse06_eV": 5.04, "electron_affinity_hse06_eV": 2.24, "gap_at_face_eV": 1.12, "filled_surface_states_above_valence_top_eV": 0.3, "tensile_surface_stress_averaged_over_directions_N_per_m": 0.9, "outer_atoms_move_out_from_slab_middle_A": {"Mg": -0.89}, "moment_within_spheres_of_topmost_atoms_μB": {"V": 1.45}, "their_moment_within_spheres_in_the_crystal_μB": {"V": 1.5}}, "structure": {"origin_choice": 2, "cell": {"a": 5.991, "c": 8.342}, "sites": [["Mg", "4a", 0, 0.25, 0.125], ["V", "8d", 0, 0, 0.5], ["O", "16f", 0.0083, 0.0189, 0.7396]], "relaxed_in": "r²SCAN+U (U = 1 eV on V)", "starting_structure": "a measured one from the Crystallography Open Database", "slab": {"atoms": 140, "thickness_A": 21.2, "surface_cell": {"a": 8.34, "b": 8.47, "gamma": 90.0}}}, "ground_state": {"method": "r²SCAN+U", "program": "dft", "energy_above_hull_meV_per_atom": 0, "magnetic_order": "antiferromagnetic"}, "notes_on_the_results": {"notes": ["Relaxing forms new Mg–O bonds of 2.16 Å in place of severed ones.", "It moves Mg atoms by up to 1.4 Å, so the values are of a face that has rearranged, and may no longer end as it was cut.", "In HSE06 the crystal and the slab may have their open shells in different states, so its band edges are less sure.", "In the slab's middle, the orbitals that have a U started from the crystal's own filling. Near its faces they went on from a thinner slab's, which had started from that too. The free atoms were slightly shaken. Some or all of the outer V ions ended in another filling than the crystal's. The outer ions' other fillings weren't searched, and one may lie lower.", "Another cut of this face gives 1.52 J/m².", "The remaining notes are on the crystal's structure and ground state.", "The crystal's relaxation began in space group Fd-3m with 14 atoms in the primitive cell, and didn't keep that symmetry."]}, "run_times": {"this_property": ["The learned potential PET-OMat, first guess at the structure, which DFT may not use (28 atoms): 11 s on 4 vCPUs (AMD EPYC).", "The learned potential PET-OMat, screening and relaxations of candidate slabs, 4 runs: from 93 s (at most 96 atoms, 1 face) to 10 min (at most 200 atoms, 9 faces) on 16 vCPUs, summing to 16 min.", "r²SCAN+U single point, with its SCF unconverged (84 atoms, 16 k-points, spin-polarised, cell with vacuum): 65 min on 16 vCPUs (AMD EPYC).", "r²SCAN+U single point, with its SCF unconverged, 2 runs (140 atoms, 8 k-points, spin-polarised, cell with vacuum): 73 to 95 min each on 32 vCPUs (AMD EPYC).", "r²SCAN+U single point, unfinished (84 atoms, 16 k-points, spin-polarised, cell with vacuum): 5.0 h on 32 vCPUs (AMD EPYC).", "r²SCAN+U single point, 10 runs (spin-polarised): from 28 s (28 atoms, 54 k-points) to 82 min (84 atoms, 16 k-points, cell with vacuum) on 16 vCPUs, summing to 2.6 h.", "r²SCAN+U single point, 2 runs (28 atoms, spin-polarised): 93 s (48 k-points) and 3.0 min (40 k-points) on 4 vCPUs (AMD EPYC).", "r²SCAN+U single point, 4 runs (spin-polarised, cell with vacuum): from 15 min (140 atoms, 9 k-points) to 2.9 h (140 atoms, 15 k-points) on 32 vCPUs, summing to 5.5 h.", "r²SCAN+U single point, out of memory (140 atoms, 8 k-points, spin-polarised, cell with vacuum): 15 s on 32 vCPUs (AMD EPYC).", "r²SCAN+U relaxation in a fixed cell, 5 runs (spin-polarised): from 5.5 min (28 atoms, 40 k-points, 8 steps) to 51 min (84 atoms, 6 k-points, cell with vacuum, 9 steps) on 16 vCPUs (AMD EPYC), summing to 1.7 h.", "r²SCAN+U relaxation in a fixed cell, 4 runs (spin-polarised, cell with vacuum): from 35 min (140 atoms, 4 k-points, 8 steps) to 2.5 h (140 atoms, 4 k-points, 10 steps) on 32 vCPUs (AMD EPYC), summing to 6.8 h.", "r²SCAN+U relaxation in a fixed cell, with its SCF unconverged, 2 runs (140 atoms, spin-polarised, cell with vacuum): 25 min (4 k-points, 2 steps) and 2.9 h (12 k-points) on 32 vCPUs (AMD EPYC).", "r²SCAN+U relaxation in a fixed cell, with its SCF unconverged (84 atoms, 4 k-points, spin-polarised, cell with vacuum): 8.5 min on 16 vCPUs (AMD EPYC).", "r²SCAN+U relaxation in a fixed cell, out of memory (140 atoms, 12 k-points, spin-polarised, cell with vacuum): 27 s on 32 vCPUs (AMD EPYC).", "r²SCAN+U single point with band energies, 3 runs (140 atoms, spin-polarised, cell with vacuum): from 68 min (9 k-points, bands at 20 k-points) to 1.8 h (15 k-points, bands at 22 k-points) on 32 vCPUs, summing to 4.5 h.", "r²SCAN+U single point with band energies (28 atoms, 32 k-points, bands at 1 k-point, spin-polarised): 77 s on 4 vCPUs (AMD EPYC).", "HSE06 single point with band energies (28 atoms, 32 k-points, bands at 2 k-points, spin-polarised): 6.6 min on 16 vCPUs (Intel Xeon).", "HSE06 single point, with its SCF unconverged, 3 runs (84 atoms, spin-polarised, cell with vacuum): from 10 min (6 k-points) to 12 min (4 k-points) on 32 vCPUs (AMD EPYC), summing to 33 min.", "HSE06 single point, 3 runs (84 atoms, spin-polarised, cell with vacuum): from 3.1 h (4 k-points) to 5.4 h (6 k-points) on 32 vCPUs (AMD EPYC), summing to 12 h.", "Together these used 1382 vCPU-hours.", "These runs were for 6 cuts of its faces together."]}}